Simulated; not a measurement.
{"formula": "Zr2RuPdBi2", "space_group": "I-42d", "property": "Mössbauer parameters", "of": {"nucleus": "99Ru"}, "method": {"name": "r²SCAN", "program": "dft", "known_error": "In our tests its isomer shifts missed 11 measured ones by 0.06 mm/s on average, of a range of 1.9."}, "notes": ["The parameters are for atoms at rest. Velocities are for the γ ray of 89.4 keV. The coupling is eQVzz, for the excited level's tabulated quadrupole moment Q of +231 mb (Stone, IAEA, INDC(NDS)-0833, 2021).", "The isomer shift is against Ru metal, from the density at the nucleus by a straight line that is fitted to the measured shifts of 11 sites. Four of those are complex ions, which we calculated in salts of our own choice. We haven't compared this nucleus's calculated couplings with measured ones.", "Spin–orbit coupling is left out, which can move the gradients at and beside Bi. In our tests it moved some heavy elements' by next to nothing, and Bi's in Bi₂Se₃ by over half."], "caution": "The crystal's structure or ground state is in some doubt; see the notes after the results.", "structure": {"cell": {"a": 6.45, "c": 12.856}, "sites": [["Zr", "8d", 0.2405, 0.25, 0.125], ["Ru", "4a", 0, 0, 0], ["Pd", "4b", 0, 0, 0.5], ["Bi", "8d", 0.7521, 0.25, 0.125]], "relaxed_in": "r²SCAN", "starting_structure": "a calculated one from the Open Quantum Materials Database"}, "values": {"sites": {"Ru": {"isomer_shift_mm_per_s": -0.39, "quadrupole_coupling_mm_per_s": 0.04, "Vzz_1e21_V_per_m2": 0.57, "asymmetry": 0, "Vzz_axis": "along c"}}}, "ground_state": {"method": "r²SCAN", "program": "dft", "energy_above_hull_meV_per_atom": 0, "magnetic_order": "none"}, "notes_on_the_results": {"notes": ["By Löwdin's projections, Ru's d orbitals hold 7.60 electrons, and dxy + dx²−y² − (dxz + dyz)/2 − dz² is +0.02, with z along the axis of Vzz. These counts move charge from anions to cations, so they compare only between sites with like neighbours, and to about 0.03 electron. A positive imbalance makes Vzz more positive, but uneven p orbitals, which aren't counted, often outweigh it.", "The remaining notes are on the crystal's structure and ground state.", "Spin–orbit coupling narrows the gap in r²SCAN little, if at all. In our tests on such compounds of Pb, Bi or Po, that gap was typically 20 to 30% narrower than HSE06's, which may itself be too wide."]}, "run_times": {"this_property": ["r²SCAN single point with electric field gradients (12 atoms, 147 k-points): 18 s on 4 vCPUs (AMD EPYC).", "r²SCAN single point (12 atoms, 147 k-points): 23 s on 4 vCPUs (AMD EPYC).", "Together these used 2.7 vCPU-minutes."]}}